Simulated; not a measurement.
{"formula": "CaGaBi2", "space_group": "P4/mmm", "property": "optical response and colour of a metal", "method": {"name": "r²SCAN+rVV10", "program": "dft", "known_error": "In our tests on 21 metals, its reflectance near 633 nm missed the measured one by 4 percentage points in the median, but by 19 to 28 in copper, TiN and AuAl₂, and in an earlier test by 38 in VN."}, "notes": ["The spectrum is that of independent particles, without local fields or spin–orbit coupling. The free electrons' damping isn't calculated, but taken as 0.1 eV. The transitions between bands are smeared by 0.1 eV, and their lifetimes, which would smooth peaks and dips, are left out.", "A reflectance is a flat surface's at normal incidence, and the colour is that of its mirror reflection in daylight. They and ε are means over polarisations. The film is free-standing and has that mean ε, and the sunlight is AM1.5G. The sphere is far smaller than the wavelength, and a value for a range is a mean over photon energy.", "The lowest plasmon is taken as the first energy at which ε₁ rises through zero with an ε₂ under 2, or under 5 if that zero is sharp. The strongest peak of energy loss can lie far higher. Over 8 eV ε₁ often grazes zero, so the plasmon can be many eV wide, and another zero could have counted. Its energy hasn't been tested against measurement."], "structure": {"cell": {"a": 4.835, "c": 4.669}, "sites": [["Ca", "1a", 0, 0, 0], ["Ga", "1c", 0.5, 0.5, 0], ["Bi", "2e", 0, 0.5, 0.5]], "relaxed_in": "r²SCAN+rVV10", "starting_structure": "a calculated one from the Alexandria database"}, "values": {"unscreened_plasma_energy_of_free_electrons_eV": 6.76, "least_unscreened_plasma_energy_over_polarisations_eV": 4.27, "polarisation_of_plasmon_and_onset": "across c", "lowest_plasmon_eV": 12.82, "interband_onset_eV": null, "reflectance_percent": {"450 nm": 73, "550 nm": 74, "633 nm": 78, "650 nm": 78}, "permittivity_at_633_nm": {"ε1": -21, "ε2": 19}, "interband_ε2": {"0.5 eV": 51, "0.75 eV": 60, "1 eV": 55, "1.25 eV": 35, "1.5 eV": 32, "2 eV": 18, "3 eV": 7.5, "5 eV": 5.7}, "plasmonic_quality_−ε1/ε2_at_633_nm": 1.1, "colour_CIELAB": {"L*": 89, "a*": 1, "b*": 2, "C*": 2}, "sunlight_absorbed_by_an_opaque_piece_percent": 23, "daylight_through_a_10_nm_film_percent": 21, "width_of_hyperbolic_range_eV": 0.0, "absorption_of_a_small_sphere_in_water_um2_per_um3": {"400 to 700 nm": 13, "700 to 1350 nm": 2.3}, "mean_interband_ε2_from_800_to_2500_nm": 47}, "ground_state": {"method": "r²SCAN+rVV10", "program": "dft", "energy_above_hull_meV_per_atom": 105, "magnetic_order": "none"}, "notes_on_the_results": {"notes": ["The free electrons' plasma energy is 6.76 eV (7.7 across c and 4.3 along c). The plasmon is given for light polarised across c, where the crystal conducts best. With the transitions between bands, the lowest plasmon lies at 12.82 eV, where that polarisation's ε₁ rises through zero and ε₂, with the free electrons' part, is 0.48.", "Up to 8 eV, the mean ε₂ of the transitions between bands has a local peak of 65 at 0.8 eV. For light polarised across c, the ε₂ of the transitions between bands is already over 1 at 0.3 eV, the lowest energy that is looked at, so no onset is given. A clear window, in which it stays under 1 just above the plasmon, is looked for only where the plasmon lies under 5 eV.", "At 633 nm, by axis, ε is −23 + 14i across c and −16 + 29i along c. Depending on the polarisation, it reflects 81% across c and 71% along c, a contrast of 11 points by the unrounded values.", "The absorption of a small sphere of it in water has no strong, clear peak between 0.5 and 5 eV, but rises to 94 μm² per μm³ by 5 eV. The sphere's plasmon needs ε₁ near −3.5 and a small ε₂.", "From 0.58 eV to 1.45 eV, ε₁ is negative for one polarisation and positive for another. But to count as hyperbolic it has to be larger in size than ε₂ in both, and no such range is 0.05 eV wide. Within that stretch it comes nearest at 0.72 eV, where ε is −89 + 82i across c and 21 + 48i along c."]}, "run_times": {"this_property": ["r²SCAN+rVV10 single point with independent-particle optics (4 atoms, 588 k-points, 294-point k-mesh for the optics, 64 bands, k·p interpolation between the k-points): 30 s on 4 vCPUs (AMD EPYC)."]}}